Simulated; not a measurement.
{"formula": "LiPaSnSe4", "space_group": "Imma", "property": "orbital make-up of the electronic states", "method": {"name": "r²SCAN+rVV10, with Löwdin's projections of the states", "program": "our DFT code", "known_error": "In our tests on 61 crystals, our DFT code and VASP agreed within 0.05 eV on a centre and 1 point on a share nine times in ten, but another choice of orbitals often changes a share by 10 to 60% of itself, and typically moves a centre by 0.1 eV, or by 0.3 for an early metal's d and 0.7 for a metal's p."}, "notes": ["Our DFT code projects the states on free atoms' orbitals, made orthogonal by Löwdin's method, and our own script averages over energy, so counts and shares are approximate.", "A shell's centre is the mean energy of the middle 80% of its filled states, over all its element's atoms, and its marks are the means around their 10% and 90% points. Its count includes its share of the bonds, so a formally empty shell has one too.", "Energies are from the valence-band top, and states are counted down to −12 eV, or −17 for Pa 6d, Sn 5s, Sn 5p and Se 4p. A shell may have gaps between its marks, so its centre is a mean and needn't be a level. Weight in a distant band can pull a mark far out, and the centre too.", "In reality the 5f states of Pa are much changed by spin–orbit coupling and by correlation, which are left out, so their figures are only a rough guide.", "The shares of the highest filled and the lowest empty state are means over any states that are degenerate with them. Those within 0.3 eV can differ, since a flatter band nearby can outweigh that state.", "The rest of the states lies in shells that aren't named, such as most elements' outer s, or in no orbital, as between the atoms. Most metals' empty p shells aren't projected on, so their neighbours' counts and shares take in part of that weight.", "The d shell of Pa is wide enough to take in part of the neighbours' states, so its weight in the filled states can be too high.", "These states are calculated without spin–orbit coupling, which would split Se 4p and Sn 5p.", "The remaining notes are on the crystal's structure and ground state.", "Few compounds of Pa have been made, so a missing competing phase is likelier than usual.", "With spin–orbit coupling a gap in r²SCAN+rVV10 is usually too narrow, so it needn't be nearer the real one than the gap without."], "caution": "The crystal's structure or ground state is in some doubt; see the notes after the results.", "values": {"filled_shells": {"Pa 6d": {"electrons_per_atom": 2.7, "centre_eV": null, "lower_mark_eV": null, "upper_mark_eV": -1.3}, "Pa 5f": {"electrons_per_atom": 1.6, "centre_eV": -1.74, "lower_mark_eV": -3.0, "upper_mark_eV": -0.3}, "Sn 5s": {"electrons_per_atom": 1.9, "centre_eV": -5.19, "lower_mark_eV": -8.4, "upper_mark_eV": -0.3}, "Sn 5p": {"electrons_per_atom": 1.7, "centre_eV": null, "lower_mark_eV": null, "upper_mark_eV": -2.1}, "Se 4p": {"electrons_per_atom": 4.5, "centre_eV": -2.61, "lower_mark_eV": -4.2, "upper_mark_eV": -1.4}}, "shares_within_0.3_eV_of_the_valence_band_top_percent": {"Se 4p": 39, "Sn 5s": 25, "Pa 5f": 23, "Pa 6d": 9, "Sn 5p": 1, "the rest": 2}, "shares_within_0.3_eV_of_the_conduction_band_bottom_percent": {"Pa 5f": 95, "Pa 6d": 2, "Se 4p": 2, "the rest": 1}, "shares_of_the_highest_filled_state_percent": {"Se 4p": 39, "Pa 5f": 34, "Sn 5s": 24, "the rest": 2}, "shares_of_the_lowest_empty_state_percent": {"Pa 5f": 96, "Sn 5p": 1, "the rest": 2}}, "structure": {"cell": {"a": 8.05, "b": 8.35, "c": 12.029}, "sites": [["Li", "4e", 0, 0.25, 0.6382], ["Pa", "4a", 0, 0, 0], ["Sn", "4c", 0.25, 0.25, 0.25], ["Se", "8h", 0, 0.0042, 0.7748], ["Se", "8i", 0.2367, 0.25, 0.0046]], "relaxed_in": "r²SCAN+rVV10", "starting_structure": "a calculated one from the Alexandria database"}, "ground_state": {"method": "r²SCAN+rVV10", "program": "our DFT code", "energy_above_hull_meV_per_atom": 42, "magnetic_order": "none"}, "notes_on_the_results": {"notes": ["Part of Pa 6d lies far down, among the s bands, which pull its lower mark down to −12.9 eV, and can pull its centre too, which comes out at −4.50 eV, so neither is given as a value.", "Part of Sn 5p lies far down, among the s bands, which pull its lower mark down to −12.4 eV, and can pull its centre too, which comes out at −4.26 eV, so neither is given as a value.", "The remaining notes are on the crystal's structure and ground state.", "At its size, the gap in r²SCAN+rVV10 is typically 20 to 40% too narrow, by our tests, and can be under half the real one."]}, "run_times": {"this_property": ["Our DFT code, r²SCAN+rVV10 single point with density of states (14 atoms, 5×5×5 k-mesh, 9×9×9 k-mesh for the density of states): 61 s on 16 vCPUs (Intel Xeon)."]}}